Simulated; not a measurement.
{"formula": "Ba3Pt8In", "space_group": "R3m", "property": "relaxed structure and formation energy", "method": {"name": "r²SCAN", "program": "our DFT code", "known_error": "On alloys and other crystals with few anions or none in our tests, it missed measured formation enthalpies by 0.05 eV per atom and volumes by 1.5% on average. Its competing phases and elements may have used any of our builds. Put on one zero, their energies agreed within 0.13 meV per atom in nine of ten, but about one magnetic run in fifty ended in another state."}, "notes": ["A learned potential took the relaxation's first steps, and DFT finished it. No distortion of lower symmetry was looked for, except any that an order of spins or orbitals brings, so the crystal may be unstable against one.", "The values with spin–orbit coupling rest on a further run, with no atom moved. All the others leave it out. In our tests on six compounds, our DFT code and VASP differed by 0.01 eV per atom on average in the coupling's effect on the formation energy.", "The hull is built from a list of measured and predicted phases of these elements, in the same method. Most of those were relaxed by a learned potential and then loosely by DFT, which in a few left the potential's cell as it was.", "In our tests the cohesive energies of 22 transition metals missed by 0.4 eV per atom on average, and a compound carries its elements' errors in proportion.", "The states at the Fermi level are averaged over about 0.1 eV.", "A label such as Ba1 counts that element's sites, in the structure's order.", "The formation energy is relative to bcc Ba, fcc Pt and tetragonal In.", "Our list of phases has no other structure of this formula, so none was compared."], "values": {"formation_energy_eV_per_atom": -0.747, "energy_above_hull_meV_per_atom": 34, "cohesive_energy_eV_per_atom": 5.24, "band_gap_eV": 0.0, "states_at_fermi_level_per_eV_per_atom": 0.28, "unenhanced_sommerfeld_coefficient_mJ_per_K2_per_mol_of_atoms": 0.65, "density_g_per_cm3": 14.11, "volume_Å3_per_atom": 20.47, "magnetic_order": "none", "formation_energy_with_spin_orbit_eV_per_atom": -0.699, "band_gap_with_spin_orbit_eV": 0.0, "states_at_fermi_level_with_spin_orbit_per_eV_per_atom": 0.3, "dimensions_of_bonding": 3, "is_polar": true, "nearest_neighbours_Å": {"Pt–Pt": 2.72, "Pt–In": 3.17, "Ba–Pt": 3.18}, "neighbours": {"Ba1": "12 Pt (3 at 3.18, 6 at 3.25 and 3 at 3.27 Å), 3 In at 3.40 Å and 1 Ba at 3.45 Å", "Ba2": "12 Pt (3 at 3.27, 6 at 3.31 and 3 at 3.33 Å) and 4 Ba (3 at 3.44 and 1 at 3.45 Å)", "Ba3": "12 Pt (6 at 3.27, 3 at 3.28 and 3 at 3.39 Å), 1 In at 3.38 Å and 3 Ba at 3.44 Å", "Pt1": "6 Pt (3 at 2.72 and 3 at 2.76 Å), 3 In at 3.26 Å and 3 Ba at 3.27 Å [icosahedron]", "Pt2": "6 Pt (3 at 2.83 and 3 at 2.84 Å) and 6 Ba (3 at 3.27 and 3 at 3.28 Å) [icosahedron]", "Pt3": "6 Pt at 2.72 to 2.83 Å, 4 Ba (1 at 3.18, 2 at 3.27 and 1 at 3.33 Å) and 2 In at 3.25 Å [icosahedron]", "Pt4": "6 Pt at 2.75 to 2.84 Å, 1 In at 3.17 Å and 5 Ba (2 at 3.25, 2 at 3.31 and 1 at 3.39 Å) [icosahedron]", "In": "12 Pt (3 at 3.17, 6 at 3.25 and 3 at 3.26 Å) and 4 Ba (1 at 3.38 and 3 at 3.40 Å)"}, "lowest_mixture_of_other_formulas": [{"formula": "BaPt2", "space_group": "Fd-3m", "share_of_atoms": 0.708, "formation_energy_eV_per_atom": -0.863, "structure_is_from": "the Materials Project"}, {"formula": "Pt3In2", "space_group": "P6_3/mmc", "share_of_atoms": 0.208, "formation_energy_eV_per_atom": -0.583, "structure_is_from": "the Materials Project"}, {"formula": "BaPt5", "space_group": "P6/mmm", "share_of_atoms": 0.083, "formation_energy_eV_per_atom": -0.566, "structure_is_from": "the Materials Project"}], "energy_above_that_mixture_meV_per_atom": 34}, "structure": {"cell": {"a": 5.581, "c": 27.319}, "sites": [["Ba", "3a", 0, 0, 0], ["Ba", "3a", 0, 0, 0.1264], ["Ba", "3a", 0, 0, 0.5035], ["Pt", "3a", 0, 0, 0.313], ["Pt", "3a", 0, 0, 0.8139], ["Pt", "9b", 0.166, 0.834, 0.8995], ["Pt", "9b", 0.1689, 0.8311, 0.3946], ["In", "3a", 0, 0, 0.6273]], "relaxed_in": "r²SCAN", "before_relaxation": {"source": "a calculated one from the Alexandria database", "space_group": "R3m", "cell": {"a": 5.642, "c": 27.526}, "sites": [["Ba", "3a", 0, 0, 0], ["Ba", "3a", 0, 0, 0.1264], ["Ba", "3a", 0, 0, 0.504], ["Pt", "3a", 0, 0, 0.3132], ["Pt", "3a", 0, 0, 0.8141], ["Pt", "9b", 0.1661, 0.8339, 0.8996], ["Pt", "9b", 0.169, 0.831, 0.3948], ["In", "3a", 0, 0, 0.6276]]}}, "notes_on_the_results": {"notes": ["No lower state came from starting with parallel spins."]}, "run_times": {"relaxation_and_ground_state": ["The learned potential PET-MAD, first guess at the structure, which DFT may not use (12 atoms): 17 s on 4 vCPUs (AMD EPYC).", "Our DFT code, r²SCAN single point, 5 runs (12 atoms): from 16 s (32 k-points, spin-polarised) to 79 s (392 k-points) on 4 vCPUs (Intel Xeon), summing to 3.3 min.", "Our DFT code, r²SCAN relaxation, 2 runs (12 atoms, 4 steps): 13 s (196 k-points) and 30 s (392 k-points) on 16 vCPUs (Intel Xeon).", "Our DFT code, r²SCAN single point with band energies (12 atoms, 196 k-points, bands at 98 k-points): 11 s on 16 vCPUs (AMD EPYC).", "Our DFT code, r²SCAN single point with density of states (12 atoms, 108 k-points, 864-point k-mesh for the density of states): 11 s on 16 vCPUs (AMD EPYC).", "Our DFT code, r²SCAN+SOC single point with density of states (12 atoms, 108 k-points, 864-point k-mesh for the density of states): 87 s on 16 vCPUs (Intel Xeon).", "Together these used 55 vCPU-minutes."]}}